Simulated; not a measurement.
{"formula": "W(PO4)F", "space_group": "C2/c", "property": "band gap and magnetic moments under pressure", "method": {"name": "r²SCAN+U (U = 3 eV on W), from cells of slightly less and more volume with the shape and atoms relaxed, at 0 K", "program": "dft", "known_error": "In our tests of r²SCAN on nine mostly stiff crystals without moments, the gap's dE/d ln V was on average 1.0 eV from the measured one and its dE/dP 7 meV per GPa, though a soft crystal's error per GPa can be many times that, and those tests say nothing of a magnet's slopes."}, "notes": ["The slopes leave out spin–orbit coupling, which can change them.", "The remaining notes are on the crystal's structure and ground state.", "The gap in r²SCAN+U may be too narrow, but a U on Mo or W can also open a gap in a crystal that is really a metal.", "The magnetic orders were compared without spin–orbit coupling, which is strong on W, and can change which is lowest.", "r²SCAN+U can choose the wrong magnetic order, or give one to a crystal that really has none."], "caution": "Some of these results are doubtful; see the notes after them.", "values": {"gap_slope_with_pressure_meV_per_GPa": null, "gap_slope_with_log_volume_eV": null, "least_direct_gap_slope_with_log_volume_eV": null, "log_moment_slope_with_log_volume": null, "hydrostatic_bulk_modulus_GPa": null}, "structure": {"cell": {"a": 7.1, "b": 7.883, "c": 7.542, "beta": 116.7}, "sites": [["W", "4c", 0.25, 0.25, 0], ["P", "4e", 0, 0.0899, 0.25], ["O", "8f", 0.048, 0.203, 0.1107], ["O", "8f", 0.193, 0.0203, 0.875], ["F", "4e", 0, 0.6566, 0.25]], "relaxed_in": "r²SCAN+U (U = 3 eV on W)", "starting_structure": "a calculated one from the Alexandria database"}, "ground_state": {"method": "r²SCAN+U", "program": "dft", "energy_above_hull_meV_per_atom": 0, "band_gap_eV": 2.28, "band_gap_with_spin_orbit_eV": 2.27, "magnetic_order": "antiferromagnetic"}, "notes_on_the_results": {"notes": ["Under pressure the cell's shape doesn't follow smoothly, so the numbers that follow may be far off, and don't count as results. With 2% less and more volume (steps of 0.02 in ln V), and the shape and atoms relaxed, in the same magnetic order, the pressure changes by +1.06 and −1.31 GPa, which is a bulk modulus of 59.3 GPa. Each 1% of volume changes a by 0.06%, b by 0.39% and c by 0.42%, and the angles too. The r²SCAN+U gap changes by +1 meV when squeezed and by +4 meV when stretched, so dE/d ln V is 0.07 eV and dE/dP is −1.2 meV per GPa. The least direct gap changes by +5 meV when squeezed and by −6 meV when stretched, so its dE/d ln V is −0.29 eV and its dE/dP is 4.9 meV per GPa. The integral of the spin density's size, which is 0.29 μB per atom, changes by −0.07% when squeezed and by +0.11% when stretched, so d ln m/d ln V is 0.04.", "The remaining notes are on the crystal's structure and ground state.", "The crystal's relaxation began in space group P-1 with 14 atoms in the primitive cell, and ended within 0.03 Å of the higher symmetry of space group C2/c.", "In rougher runs, whose k-points may differ, another magnetic order has nearly the lowest one's energy, and a gap in r²SCAN+U that is about 0.3 eV narrower."]}, "run_times": {"this_property": ["r²SCAN+U relaxation in a fixed cell, 11 runs (28 atoms, 120 k-points, spin-polarised): from 34 s (1 step) to 1.8 min (5 steps) on 16 vCPUs (AMD EPYC), summing to 16 min.", "r²SCAN+U single point with band energies, 3 runs (28 atoms, 120 k-points, spin-polarised): from 35 s to 55 s (both of those: bands at 49 k-points) on 16 vCPUs (AMD EPYC), summing to 2.3 min.", "Together these used 4.8 vCPU-hours."]}}